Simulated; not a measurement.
{"formula": "Zr4ON", "space_group": "I4_1md", "property": "surface energy and work function", "of": {"face": "(1 1 0)", "termination": "half a plane of ON, with 2 Zr at 1.12 Å beneath it as cut"}, "method": {"name": "r²SCAN on a slab", "program": "dft", "known_error": "In our r²SCAN tests, work functions were 0.2 eV too low on average and up to 0.7 (37 faces of 16 crystals), and five elements' mean surface energies within 21% of measurement; compounds' are untested."}, "notes": ["The surface stress is rough: in our test on one face of a metal, it went from 0.8 to 1.9 N/m with the mesh and the thickness.", "The cut leaves half of one plane on each side, and a face that ends in a whole plane can have very different values.", "The slab is bare and stoichiometric. A learned potential (PET-OMat) chose its cut and starting positions, from which r²SCAN relaxed it. A reconstruction may have been missed, and no other thickness was tried."], "structure": {"cell": {"a": 7.646, "c": 6.593}, "sites": [["Zr", "8b", 0, 0.2067, 0], ["Zr", "8b", 0, 0.2073, 0.4922], ["O", "4a", 0, 0, 0.7466], ["N", "4a", 0, 0, 0.245]], "relaxed_in": "r²SCAN", "starting_structure": "a calculated one from the Alexandria database", "slab": {"atoms": 48, "thickness_A": 10.8, "surface_cell": {"a": 6.59, "b": 10.81, "gamma": 90.0}}}, "values": {"surface_energy_J_per_m2": 2.08, "work_function_eV": 4.08, "tensile_surface_stress_averaged_over_directions_N_per_m": 1.7, "outer_atoms_move_out_from_slab_middle_A": {"O": -0.23, "N": -0.34}}, "ground_state": {"method": "r²SCAN", "program": "dft", "energy_above_hull_meV_per_atom": 20, "magnetic_order": "none"}, "notes_on_the_results": {"notes": ["The cut breaks 28.1 Zr–Zr (3.16 to 3.23 Å), 8.4 Zr–N (2.24 to 2.27 Å) and 8.4 Zr–O (2.24 to 2.31 Å) bonds per nm², for the two new faces together.", "Another cut of this face gives 2.47 J/m²."]}, "run_times": {"this_property": ["The learned potential PET-OMat, first guess at the structure, which DFT may not use (12 atoms): 11 s on 4 vCPUs (Intel Xeon).", "The learned potential PET-OMat, screening and relaxations of candidate slabs, 3 runs (at most 112 atoms): from 47 s (1 face) to 2.9 min (13 faces) on 16 vCPUs, summing to 4.7 min.", "r²SCAN relaxation in a fixed cell, 5 runs (cell with vacuum): from 34 s (36 atoms, 30 k-points, 5 steps) to 96 s (48 atoms, 24 k-points, 8 steps) on 16 vCPUs (AMD EPYC), summing to 4.6 min.", "r²SCAN single point, 8 runs: from 30 s (12 atoms, 972 k-points) to 72 s (24 atoms, 540 k-points) on 16 vCPUs (AMD EPYC), summing to 6.6 min.", "r²SCAN single point (12 atoms, 1,224 k-points): 5.4 min on 4 vCPUs (Intel Xeon Platinum 8375C).", "Together these used 4.6 vCPU-hours.", "These runs were for 5 cuts of its faces together."]}}